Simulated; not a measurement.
{"material": "amorphous Hf₅₄Zr₃₃Al₁₃ oxide", "family": "amorphous high-κ oxides", "design": {"base": "Hf", "second": "Al", "second_percent": 13, "third": "Zr", "third_percent": 33, "fourth": null, "fourth_percent": 0, "nitrogen": 0}, "nominal_atomic_percent": {"Al": 4.43, "Hf": 18.4, "O": 65.93, "Zr": 11.24}, "method": "One cell of this glass, which learned potentials quenched from the melt and DFT then relaxed. One cell's values scatter about the glass's. Springs kept the hot anions from pairing. So fast a quench leaves more disorder than a real glass has, and the composition may really crystallise or unmix. VASP then calculated the cells in r²SCAN+rVV10 at one k-point, without spin. A cell counts as relaxed if no force is over 0.15 eV/Å. A learned potential proposes how the ions follow a strain or a field, and directions in which it slides are pinned. That can leave one cell's modulus a fifth too high. The moduli are Voigt's averages, an upper bound. Neighbours are counted within 1.32 times the cation's usual distance to its three nearest anions, and their means are over the cations. The mean bond length averages each kind of bond's median. The formation energy is from the elements' crystals and molecules, whose runs had their own cutoff and k-meshes, with no correction. The electrons' responses are plain r²SCAN's. The spectrum is of independent electrons on a finer mesh, with the empty bands raised by HSE06's shift. Tauc's line is fitted where α is 30,000 to 200,000 per cm, and no gap is given where it ends well below the cells' lowest transitions. The index is at 633 nm, from ε∞ in a finite field, with that spectrum's dispersion.", "check_against_measurements": {"summary": "Against measurements on dense films and bulk glasses of oxides and oxynitrides, this method's mean error, and its root-mean-square error in a change, were: density 1% low and 5% (45 cases); Young's modulus 18% low and 21% (29 cases); index 1% high and 3% (34 cases); dielectric constant κ 3% low and 37% (76 cases); Tauc gap 13% low and 23% (31 cases, and 1 with no value). Over amorphous materials of all sorts, they were 1% high and 2% for 50 bond lengths, and 1% high and 13% for 53 coordination numbers. No formation energy or thermal conductivity was compared.", "properties": {"density": {"bar": "met", "least_change_taken_as_resolved": "12%"}, "Young's modulus": {"bar": "missed, with an error in a change of 21% (23% among films), against a bar of 11% and 64% for predicting no change", "least_change_taken_as_resolved": "26%"}, "refractive index": {"bar": "missed, with an error in a change of 4.1% among films, against a bar of 3.5% and 19% for predicting no change", "least_change_taken_as_resolved": "7%"}, "dielectric constant κ": {"bar": "missed, with an error in a change of 37% (45% among films), against a bar of 15% and 90% for predicting no change", "least_change_taken_as_resolved": "57%"}, "Tauc gap": {"bar": "missed, with an error in a change of 23%, against a bar of 9% and 39% for predicting no change", "least_change_taken_as_resolved": "26%"}, "mean bond length": {"bar": "missed, with an error in a change of 2.7% among films, against a bar of 2% and 22% for predicting no change", "least_change_taken_as_resolved": "4%"}, "mean coordination number": {"bar": "missed, with an error in a change of 13% (15% among films), against a bar of 10% and 69% for predicting no change", "least_change_taken_as_resolved": "17%"}}}, "known_limit": "In the comparison with measurements, five of nine films with much La or Zr had a calculated κ of 1.6 to 1.8 times the measured one, though two of LaLuO₃ had a third too little. So a rise in κ that comes from adding either may not be real.", "atoms_in_the_cell": {"Al": 6, "Hf": 18, "O": 67, "Zr": 11}, "density_g_per_cm3": 7.612, "youngs_modulus_gpa": 163.8, "mean_coordination": 6.343, "mean_bond_length_angstrom": 2.076, "formation_energy_ev_per_atom": -3.652, "static_dielectric_constant": 19.225, "refractive_index": 2.104, "tauc_gap_ev": 5.238, "bulk_modulus_gpa": 135.347, "shear_modulus_gpa": 63.082, "electronic_dielectric_constant": 4.297, "hse06_gap_between_levels_at_gamma_ev": 5.049, "failures": [], "structure_from_the_learned_potential": {"cubic_cell_side_angstrom": 10.599, "positions_angstrom": {"Al": [[7.946, 6.372, 3.335], [0.604, 9.497, 3.931], [7.502, 9.012, 3.656], [5.792, 1.04, 3.341], [9.904, 3.232, 10.206], [0.174, 1.493, 1.836]], "Hf": [[6.392, 0.849, 7.066], [2.644, 2.921, 4.159], [0.957, 6.009, 3.836], [8.945, 1.386, 4.225], [9.071, 9.721, 6.715], [3.584, 7.775, 3.975], [1.726, 4.876, 0.376], [7.1, 8.617, 9.073], [3.643, 0.135, 5.658], [8.879, 5.998, 6.207], [10.418, 2.361, 6.941], [7.556, 3.471, 2.207], [2.005, 8.968, 0.674], [10.469, 10.413, 9.516], [5.223, 8.819, 1.243], [4.482, 3.243, 8.4], [4.458, 5.273, 2.148], [10.156, 6.7, 8.942]], "O": [[4.278, 0.046, 0.636], [4.707, 8.866, 5.25], [2.273, 9.519, 4.636], [0.025, 4.866, 9.787], [5.822, 10.238, 8.827], [8.527, 10.129, 8.837], [6.57, 1.712, 1.516], [1.559, 4.457, 4.964], [3.485, 6.11, 0.551], [0.68, 8.035, 2.876], [6.055, 4.553, 1.197], [3.755, 8.502, 10.103], [3.332, 8.783, 2.201], [4.349, 1.273, 7.461], [10.45, 2.236, 5.014], [7.408, 7.516, 4.692], [9.521, 1.095, 0.274], [8.676, 7.366, 10.242], [6.16, 9.893, 2.905], [3.901, 4.114, 6.587], [8.373, 8.009, 2.512], [6.033, 7.247, 10.536], [5.517, 0.763, 5.2], [6.976, 9.635, 0.338], [6.187, 3.039, 6.739], [5.819, 4.694, 9.059], [3.075, 4.714, 9.027], [7.079, 2.243, 3.86], [9.013, 4.013, 6.511], [3.182, 3.777, 1.396], [8.535, 7.695, 7.436], [10.312, 0.214, 3.153], [5.612, 7.501, 8.122], [1.527, 2.286, 2.766], [0.167, 8.595, 8.283], [8.386, 10.068, 4.688], [4.742, 6.316, 5.181], [1.874, 10.211, 9.61], [2.827, 6.084, 3.105], [9.314, 2.575, 8.673], [6.591, 2.046, 8.923], [7.014, 4.896, 3.739], [0.066, 0.403, 7.493], [0.818, 2.836, 0.441], [9.518, 6.046, 4.288], [0.171, 6.16, 7.057], [8.205, 3.552, 0.138], [8.39, 5.463, 8.707], [1.043, 7.036, 10.5], [4.419, 3.95, 3.769], [10.486, 9.118, 0.488], [6.903, 5.607, 6.478], [3.059, 9.693, 7.297], [1.269, 3.474, 7.581], [8.4, 5.646, 1.717], [6.964, 9.46, 6.827], [2.041, 7.034, 5.326], [1.565, 0.295, 1.356], [9.318, 2.515, 2.491], [2.689, 6.953, 7.869], [4.058, 1.434, 3.089], [5.249, 7.202, 2.611], [8.353, 1.205, 6.468], [3.609, 2.022, 9.796], [2.434, 1.644, 5.566], [0.502, 5.523, 1.925], [10.545, 8.926, 5.527]], "Zr": [[5.986, 7.599, 6.166], [3.831, 0.03, 9.124], [7.321, 5.608, 10.52], [7.435, 0.969, 10.487], [1.596, 8.421, 6.796], [2.137, 5.095, 6.948], [9.942, 7.324, 1.386], [4.161, 6.576, 9.3], [7.65, 3.7, 8.044], [3.074, 1.672, 1.266], [5.649, 4.441, 5.299]]}}, "structure_relaxed_by_dft": {"cubic_cell_side_angstrom": 10.594, "positions_angstrom": {"Al": [[7.95, 6.366, 3.337], [0.597, 9.485, 3.94], [7.504, 9.01, 3.663], [5.794, 1.041, 3.322], [9.879, 3.232, 10.201], [0.155, 1.487, 1.816]], "Hf": [[6.406, 0.866, 7.054], [2.634, 2.9, 4.141], [0.956, 5.992, 3.838], [8.947, 1.384, 4.22], [9.084, 9.721, 6.739], [3.575, 7.78, 3.976], [1.723, 4.865, 0.346], [7.119, 8.604, 9.081], [3.662, 0.137, 5.644], [8.867, 6.008, 6.204], [10.393, 2.368, 6.938], [7.548, 3.472, 2.209], [2.021, 8.929, 0.643], [10.488, 10.423, 9.544], [5.225, 8.799, 1.246], [4.481, 3.22, 8.4], [4.435, 5.263, 2.147], [10.137, 6.711, 8.938]], "O": [[4.268, 0.035, 0.638], [4.735, 8.885, 5.208], [2.277, 9.524, 4.626], [10.583, 4.878, 9.799], [5.883, 10.288, 8.87], [8.546, 10.121, 8.854], [6.557, 1.698, 1.513], [1.577, 4.45, 4.961], [3.474, 6.107, 0.546], [0.673, 8.024, 2.89], [6.052, 4.558, 1.209], [3.796, 8.491, 10.105], [3.318, 8.77, 2.191], [4.364, 1.261, 7.452], [10.467, 2.228, 5.006], [7.418, 7.511, 4.703], [9.492, 1.107, 0.28], [8.658, 7.369, 10.246], [6.163, 9.888, 2.904], [3.908, 4.106, 6.603], [8.364, 8.001, 2.515], [6.032, 7.231, 10.538], [5.536, 0.769, 5.193], [6.974, 9.609, 0.357], [6.192, 3.043, 6.718], [5.79, 4.715, 9.056], [3.063, 4.696, 9.029], [7.076, 2.242, 3.854], [9.006, 4.02, 6.502], [3.168, 3.767, 1.398], [8.529, 7.699, 7.45], [10.312, 0.206, 3.142], [5.604, 7.537, 8.127], [1.526, 2.248, 2.741], [0.147, 8.606, 8.273], [8.39, 10.061, 4.7], [4.718, 6.329, 5.206], [1.897, 10.127, 9.546], [2.828, 6.089, 3.11], [9.284, 2.586, 8.67], [6.55, 2.088, 8.91], [7.019, 4.893, 3.748], [0.069, 0.418, 7.513], [0.807, 2.838, 0.422], [9.518, 6.044, 4.286], [0.161, 6.164, 7.056], [8.182, 3.56, 0.133], [8.372, 5.484, 8.698], [1.054, 7.031, 10.485], [4.406, 3.952, 3.772], [10.481, 9.087, 0.469], [6.89, 5.617, 6.49], [3.109, 9.662, 7.274], [1.25, 3.482, 7.588], [8.408, 5.633, 1.724], [6.967, 9.466, 6.842], [2.021, 7.039, 5.325], [1.522, 0.296, 1.252], [9.317, 2.521, 2.489], [2.686, 6.945, 7.877], [4.049, 1.429, 3.092], [5.242, 7.195, 2.617], [8.367, 1.219, 6.465], [3.588, 1.995, 9.775], [2.448, 1.649, 5.575], [0.524, 5.52, 1.921], [10.544, 8.93, 5.539]], "Zr": [[5.981, 7.619, 6.172], [3.85, 0.0, 9.111], [7.32, 5.602, 10.524], [7.389, 0.947, 10.455], [1.6, 8.419, 6.819], [2.136, 5.089, 6.942], [9.943, 7.315, 1.393], [4.184, 6.544, 9.296], [7.634, 3.724, 8.032], [3.057, 1.66, 1.249], [5.629, 4.455, 5.303]]}}, "run_times": ["melt and quench on the learned potential PET-MAD-S 1.6 (with VASP's single points, to correct its pressure), 6 runs (97 to 102 atoms): 4,467 to 7,463 s each on 4 vCPUs (AMD EPYC, Intel Xeon).", "r²SCAN+rVV10 relaxation in VASP, 6 runs (97 to 102 atoms): 217 to 664 s each on 16 vCPUs (AMD EPYC, Intel Xeon).", "r²SCAN response to a field in VASP, 4 runs (97 to 102 atoms): 978 to 1,454 s each on 16 vCPUs (AMD EPYC, Intel Xeon).", "r²SCAN+rVV10 force constants in VASP, 4 runs (97 to 102 atoms): 470 to 568 s each on 16 vCPUs (AMD EPYC, Intel Xeon).", "r²SCAN+rVV10 elastic constants in VASP, 6 runs (97 to 102 atoms): 749 to 1,445 s each on 16 vCPUs (AMD EPYC, Intel Xeon).", "HSE06 levels in VASP, 4 runs (97 to 102 atoms): 145 to 253 s each on 16 vCPUs (AMD EPYC, Intel Xeon).", "r²SCAN optical spectrum in VASP, 4 runs (97 to 102 atoms): 421 to 755 s each on 16 vCPUs (AMD EPYC, Intel Xeon)."]}